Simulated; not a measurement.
{"material": "Pd(111) on OsO₂(110) (rutile structure)", "family": "metal films on metallic oxides", "design": {"metal": "Pd(111)", "substrate": "OsO2(110)"}, "interface": "Pd(111) on OsO₂(110) (rutile structure)", "metal_structure": "fcc", "model": "A clean film on a clean face, at 0 K. It is strained to a common cell with at least six of its atoms to a layer, and never to a smaller one or a multiple of that, even where the two lattices match, so it usually meets the face at many different sites. The work of adhesion is the work to part them, or twice the metal's surface energy if that is less. The contact angle follows from it by the Young–Dupré equation.", "method": "r²SCAN+rVV10 with PAW at 450 eV, in the DFT code. The learned potential PET-MAD searched for the face's reconstruction and the film's placing, and DFT relaxed the lowest that it found, with the ceramic's lower half held and the film's outer layers rigid. There is no dipole correction. Each material's crystal and surface energy, and an insulator's band edges, were calculated once beforehand, and aren't among this design's timed runs.", "check_against_measurements": {"summary": "No measurement of wetting was found for these crystals, so the values are unchecked. On insulating oxides and halides, the same method's changes were 0.73 J/m² off, against 0.84 for predicting none.", "properties": {}}, "caution": "Some of these results are doubtful; see the notes after them.", "work_of_adhesion_J_per_m2": 1.97, "work_to_part_J_per_m2": 1.97, "work_to_part_before_sides_relax_J_per_m2": 2.35, "work_to_part_by_PET_MAD_J_per_m2": 1.35, "given_back_as_sides_relax_J_per_m2": {"film": 0.11, "ceramic": 0.28}, "contact_angle_degrees": 88, "metal_surface_energy_J_per_m2": 1.89, "ceramic_surface_energy_mean_of_both_faces_J_per_m2": 2.04, "first_layer_above_highest_ceramic_atom_angstrom": 1.71, "first_layer_to_nearest_ceramic_atom": {"Pd–O": {"least_angstrom": 1.99, "mean_angstrom": 2.61, "film_atoms": 10, "film_atoms_near_the_least": 3, "near_means_within_angstrom": 0.35}, "Pd–Os": {"least_angstrom": 2.58, "mean_angstrom": 3.1, "film_atoms": 10, "film_atoms_near_the_least": 3, "near_means_within_angstrom": 0.35}}, "in_the_top_angstrom_of_a_cell_of_the_bare_face": "1 O", "area_angstrom2": 60.3, "film_principal_strains": [-0.0216, -0.0606], "angle_as_laid_between_film_shortest_in_plane_bond_and_face_shortest_repeat_degrees": 13.9, "k_mesh": [4, 3, 1], "crystals": ["OsO₂ is indexed in P42/mnm, with a = 4.453 Å, c = 3.190 Å, as DFT relaxed it. It started from the Crystallography Open Database's entry 9007542, which PET-MAD relaxed first."], "structure_relaxed_by_PET_MAD": {"cell_angstrom": [[-6.298, 3.19, 0.0], [-6.298, -6.381, 0.0], [0.0, 0.0, 28.374]], "elements": ["O", "O", "O", "Os", "Os", "Os", "Os", "Os", "Os", "O", "O", "O", "O", "O", "O", "O", "O", "O", "O", "O", "O", "Os", "Os", "Os", "Os", "Os", "Os", "O", "O", "O", "O", "O", "O", "O", "O", "O", "O", "O", "O", "Os", "Os", "Os", "Os", "Os", "Os", "O", "O", "O", "O", "O", "O", "O", "O", "O", "Pd", "Pd", "Pd", "Pd", "Pd", "Pd", "Pd", "Pd", "Pd", "Pd", "Pd", "Pd", "Pd", "Pd", "Pd", "Pd", "Pd", "Pd", "Pd", "Pd", "Pd", "Pd", "Pd", "Pd", "Pd", "Pd", "Pd", "Pd", "Pd", "Pd", "Pd", "Pd", "Pd", "Pd", "Pd", "Pd", "Pd", "Pd", "Pd", "Pd"], "positions_angstrom": [[-9.45, -3.189, 5.5], [-3.152, 0.001, 5.5], [-3.152, -3.189, 5.5], [-6.301, -3.189, 6.724], [-0.003, 0.001, 6.724], [-6.301, 0.001, 6.724], [-9.45, -1.594, 6.574], [-3.152, 1.596, 6.574], [-3.152, -1.594, 6.574], [-5.106, -4.784, 6.613], [-5.106, 1.596, 6.613], [-5.106, -1.594, 6.613], [-7.496, -1.594, 6.614], [-7.496, -4.784, 6.614], [-7.496, 1.596, 6.614], [-9.449, -3.189, 7.866], [-3.151, 0.001, 7.866], [-3.151, -3.189, 7.866], [-6.298, -3.19, 8.607], [-0.0, 0.0, 8.607], [-6.298, 0.0, 8.607], [-9.447, -3.19, 9.802], [-3.149, 0.0, 9.802], [-3.149, -3.19, 9.802], [-6.298, -1.595, 9.802], [-6.298, -4.786, 9.802], [-6.298, 1.595, 9.802], [-8.239, -1.595, 9.802], [-8.239, -4.786, 9.802], [-1.941, -1.595, 9.802], [-10.654, -1.595, 9.802], [-4.356, 1.595, 9.802], [-4.356, -1.595, 9.802], [-6.302, -3.19, 11.042], [0.006, -0.001, 11.033], [-6.294, 0.0, 11.082], [-9.442, -3.202, 11.744], [-3.153, 0.022, 11.731], [-3.137, -3.198, 11.712], [-6.287, -3.203, 13.036], [-0.008, 0.004, 13.026], [-6.301, -0.002, 13.085], [-9.437, -1.596, 12.939], [-3.157, 1.6, 12.988], [-3.148, -1.595, 12.91], [-5.09, -4.8, 12.942], [-5.112, 1.603, 13.05], [-5.095, -1.602, 13.008], [-7.483, -1.612, 13.056], [-7.5, -4.776, 12.979], [-7.5, 1.604, 12.974], [-9.465, -3.144, 14.123], [-3.137, -0.049, 14.071], [-3.14, -3.174, 14.039], [-7.149, 0.777, 15.69], [-9.728, 0.159, 16.037], [-10.354, -2.416, 15.981], [-11.604, 2.11, 15.806], [-12.244, -0.428, 15.537], [-6.522, 3.348, 15.524], [-14.089, 1.442, 16.013], [-14.687, -1.115, 16.047], [-9.026, 2.731, 16.038], [-10.975, 4.628, 16.022], [-6.112, 1.97, 18.228], [-8.608, 1.307, 18.269], [-9.249, -1.248, 18.337], [-10.51, 3.215, 18.318], [-11.143, 0.676, 18.231], [-11.768, -1.867, 18.157], [-13.019, 2.607, 18.239], [-13.632, 0.034, 18.306], [-7.965, 3.859, 18.299], [-16.176, -0.611, 18.347], [-5.023, 3.061, 20.628], [-7.542, 2.423, 20.628], [-8.172, -0.13, 20.628], [-9.431, 4.337, 20.628], [-10.061, 1.785, 20.628], [-10.691, -0.768, 20.628], [-11.95, 3.699, 20.628], [-12.58, 1.147, 20.628], [-13.21, -1.406, 20.628], [-15.099, 0.509, 20.628], [-7.122, 0.934, 22.874], [-9.641, 0.296, 22.874], [-10.271, -2.256, 22.874], [-11.53, 2.21, 22.874], [-12.16, -0.342, 22.874], [-6.492, 3.486, 22.874], [-14.049, 1.572, 22.874], [-14.679, -0.98, 22.874], [-9.011, 2.848, 22.874], [-10.901, 4.762, 22.874]]}, "structure_relaxed_by_DFT": {"cell_angstrom": [[-6.298, 3.19, 0.0], [-6.298, -6.381, 0.0], [0.0, 0.0, 28.374]], "elements": ["O", "O", "O", "Os", "Os", "Os", "Os", "Os", "Os", "O", "O", "O", "O", "O", "O", "O", "O", "O", "O", "O", "O", "Os", "Os", "Os", "Os", "Os", "Os", "O", "O", "O", "O", "O", "O", "O", "O", "O", "O", "O", "O", "Os", "Os", "Os", "Os", "Os", "Os", "O", "O", "O", "O", "O", "O", "O", "O", "O", "Pd", "Pd", "Pd", "Pd", "Pd", "Pd", "Pd", "Pd", "Pd", "Pd", "Pd", "Pd", "Pd", "Pd", "Pd", "Pd", "Pd", "Pd", "Pd", "Pd", "Pd", "Pd", "Pd", "Pd", "Pd", "Pd", "Pd", "Pd", "Pd", "Pd", "Pd", "Pd", "Pd", "Pd", "Pd", "Pd", "Pd", "Pd", "Pd", "Pd"], "positions_angstrom": [[-9.45, -3.189, 5.5], [-3.152, 0.001, 5.5], [-3.152, -3.189, 5.5], [-6.301, -3.189, 6.724], [-0.003, 0.001, 6.724], [-6.301, 0.001, 6.724], [-9.45, -1.594, 6.574], [-3.152, 1.596, 6.574], [-3.152, -1.594, 6.574], [-5.106, -4.784, 6.613], [-5.106, 1.596, 6.613], [-5.106, -1.594, 6.613], [-7.496, -1.594, 6.614], [-7.496, -4.784, 6.614], [-7.496, 1.596, 6.614], [-9.449, -3.189, 7.866], [-3.151, 0.001, 7.866], [-3.151, -3.189, 7.866], [-6.298, -3.19, 8.607], [-0.0, 0.0, 8.607], [-6.298, 0.0, 8.607], [-9.447, -3.19, 9.802], [-3.149, 0.0, 9.802], [-3.149, -3.19, 9.802], [-6.298, -1.595, 9.802], [-6.298, -4.786, 9.802], [-6.298, 1.595, 9.802], [-8.239, -1.595, 9.802], [-8.239, -4.786, 9.802], [-1.941, -1.595, 9.802], [-10.654, -1.595, 9.802], [-4.356, 1.595, 9.802], [-4.356, -1.595, 9.802], [-6.304, -3.194, 11.021], [0.001, 0.001, 11.014], [-6.296, -0.0, 11.055], [-9.451, -3.206, 11.726], [-3.165, 0.027, 11.709], [-3.151, -3.2, 11.691], [-6.301, -3.201, 13.017], [-0.016, 0.002, 13.011], [-6.314, 0.001, 13.075], [-9.444, -1.598, 12.909], [-3.17, 1.6, 12.963], [-3.164, -1.596, 12.87], [-5.096, -4.8, 12.932], [-5.12, 1.604, 13.041], [-5.108, -1.604, 12.997], [-7.5, -1.612, 13.033], [-7.515, -4.782, 12.959], [-7.518, 1.607, 12.951], [-9.478, -3.153, 14.103], [-3.152, -0.04, 14.029], [-3.157, -3.181, 14.001], [-7.176, 0.753, 15.602], [-9.741, 0.143, 15.966], [-10.384, -2.426, 15.913], [-11.617, 2.094, 15.754], [-12.263, -0.447, 15.57], [-6.563, 3.332, 15.576], [-14.116, 1.422, 15.938], [-14.728, -1.132, 15.946], [-9.062, 2.713, 15.958], [-10.998, 4.624, 15.95], [-6.1, 1.955, 18.149], [-8.592, 1.299, 18.181], [-9.23, -1.259, 18.256], [-10.497, 3.205, 18.24], [-11.131, 0.664, 18.158], [-11.751, -1.882, 18.099], [-13.008, 2.595, 18.154], [-13.622, 0.02, 18.208], [-7.954, 3.854, 18.203], [-16.16, -0.621, 18.262], [-5.002, 3.066, 20.534], [-7.521, 2.428, 20.534], [-8.151, -0.125, 20.534], [-9.41, 4.342, 20.534], [-10.04, 1.79, 20.534], [-10.67, -0.763, 20.534], [-11.929, 3.704, 20.534], [-12.559, 1.152, 20.534], [-13.189, -1.401, 20.534], [-15.078, 0.513, 20.534], [-7.101, 0.939, 22.781], [-9.62, 0.301, 22.781], [-10.25, -2.252, 22.781], [-11.51, 2.215, 22.781], [-12.139, -0.337, 22.781], [-6.471, 3.491, 22.781], [-14.028, 1.577, 22.781], [-14.658, -0.976, 22.781], [-8.99, 2.853, 22.781], [-10.88, 4.767, 22.781]]}, "notes_on_the_results": {"known_limit": "The work to part is the strained film's, while the metal's surface energy is the unstrained one. The contact angle, the cap on the work of adhesion and any interface energy therefore mix the two, and may be biased where the strain changes the film's area by over 5%, as it does in this cell. The size of that bias wasn't calculated. There is no Hubbard U, and no spin unless the metal is a magnet, so the oxide's metal ions at the cut face may be poorly described. "}, "run_times": ["search of a film's placings with PET-MAD (94 atoms): 89 s on 16 vCPUs (AMD EPYC).", "r²SCAN+rVV10 relaxation of a slab, 5 runs (40 to 94 atoms): 36 to 205 s each on 16 vCPUs (AMD EPYC, Intel Xeon)."]}